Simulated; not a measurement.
{"formula": "SrCuPdF6", "space_group": "P312", "property": "band gap and magnetic moments under pressure", "method": {"name": "r²SCAN, from cells of slightly less and more volume with the shape and atoms relaxed, at 0 K", "program": "dft", "known_error": "In our tests of r²SCAN on nine mostly stiff crystals without moments, the gap's dE/d ln V was on average 1.0 eV from the measured one and its dE/dP 7 meV per GPa, though a soft crystal's error per GPa can be many times that, and those tests say nothing of a magnet's slopes."}, "notes": ["The remaining notes are on the crystal's structure and ground state.", "r²SCAN can choose the wrong magnetic order, or give one to a crystal that really has none."], "caution": "Some of these results are doubtful; see the notes after them.", "values": {"gap_slope_with_pressure_meV_per_GPa": -9.1, "gap_slope_with_log_volume_eV": 0.61, "least_direct_gap_slope_with_log_volume_eV": 0.43, "log_moment_slope_with_log_volume": 0.02, "hydrostatic_bulk_modulus_GPa": 66.6}, "structure": {"cell": {"a": 5.489, "c": 5.177}, "sites": [["Sr", "1a", 0, 0, 0], ["Cu", "1d", "1/3", "2/3", 0.5], ["Pd", "1f", "2/3", "1/3", 0.5], ["F", "6l", 0.0204, 0.3657, 0.282]], "relaxed_in": "r²SCAN", "starting_structure": "a calculated one from the Alexandria database"}, "ground_state": {"method": "r²SCAN", "program": "dft", "energy_above_hull_meV_per_atom": 66, "band_gap_eV": 1.16, "magnetic_order": "antiferromagnetic"}, "notes_on_the_results": {"notes": ["With 2% less and more volume (steps of 0.02 in ln V), and the shape and atoms relaxed, in the same magnetic order, the pressure changes by +1.38 and −1.28 GPa, which is a bulk modulus of 66.6 GPa. Each 1% of volume changes a by 0.17% and c by 0.65%.", "The r²SCAN gap changes by −11 meV when squeezed and by +13 meV when stretched, so dE/d ln V is 0.61 eV and dE/dP is −9.1 meV per GPa.", "The least direct gap changes by −8 meV when squeezed and by +10 meV when stretched, so its dE/d ln V is 0.43 eV and its dE/dP is −6.5 meV per GPa.", "The integral of the spin density's size, which is 0.33 μB per atom, changes by −0.04% when squeezed and by +0.03% when stretched, so d ln m/d ln V is 0.02.", "Its elastic constants didn't settle whether the structure is mechanically stable, and these results are for it with its symmetry kept.", "A slope of under 1 eV in the volume is within the method's error, so even its sign is unsure.", "The remaining notes are on the crystal's structure and ground state.", "In its magnetic order, a distortion strains the crystal by up to 2.3% and shifts atoms by up to 0.09 Å, which is averaged out in the structure that is given.", "Without a U, the gap in r²SCAN of a compound with moments on an open d shell can be several times too narrow."]}, "run_times": {"this_property": ["r²SCAN relaxation in a fixed cell, 9 runs (18 atoms, 144 k-points, spin-polarised): from 24 s (1 step) to 73 s (5 steps) on 16 vCPUs, summing to 7.1 min.", "r²SCAN single point with band energies, 3 runs (18 atoms, 144 k-points, bands at 62 k-points, spin-polarised): 33 to 67 s each on 16 vCPUs (AMD EPYC), summing to 2.7 min.", "Together these used 2.6 vCPU-hours."]}}